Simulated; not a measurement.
{"formula": "Nb6PtGa", "space_group": "I4/mmm", "property": "orbital make-up of the electronic states", "method": {"name": "r²SCAN, with Löwdin's projections of the states", "program": "our DFT code", "known_error": "In our tests on 61 crystals, our DFT code and VASP agreed within 0.05 eV on a centre and 1 point on a share nine times in ten, but another choice of orbitals often changes a share by 10 to 60% of itself, and typically moves a centre by 0.1 eV, or by 0.3 for an early metal's d and 0.7 for a metal's p."}, "notes": ["Our DFT code projects the states on free atoms' orbitals, made orthogonal by Löwdin's method, and our own script averages over energy, so counts and shares are approximate.", "A shell's centre is the mean energy of the middle 80% of its filled states, over all its element's atoms, and its marks are the means around their 10% and 90% points. Its count includes its share of the bonds, so a formally empty shell has one too.", "Energies are from the Fermi level, and states are counted down to −12 eV, or −17 for Nb 4d, Ga 4s and Ga 4p. A shell may have gaps between its marks, so its centre is a mean and needn't be a level. Weight in a distant band can pull a mark far out, and the centre too.", "Densities of states are of both spins, and are converged to about 5%, except beside narrow peaks and in dips. Those at the Fermi level are averaged over about 0.1 eV, so beside a steep edge they take in its tail.", "The rest of the states lies in shells that aren't named, such as most elements' outer s, or in no orbital, as between the atoms. Most metals' empty p shells aren't projected on, so their neighbours' counts and shares take in part of that weight.", "These states are calculated without spin–orbit coupling, which would split Pt 5d."], "structure": {"cell": {"a": 4.785, "c": 12.062}, "sites": [["Nb", "4e", 0, 0, 0.2554], ["Nb", "8g", 0, 0.5, 0.1244], ["Pt", "2a", 0, 0, 0], ["Ga", "2b", 0, 0, 0.5]], "relaxed_in": "r²SCAN", "starting_structure": "a calculated one from the Alexandria database"}, "values": {"filled_shells": {"Nb 4d": {"electrons_per_atom": 4.2, "centre_eV": -1.97, "lower_mark_eV": -4.4, "upper_mark_eV": -0.5}, "Pt 5d": {"electrons_per_atom": 8.8, "centre_eV": -3.92, "lower_mark_eV": -4.7, "upper_mark_eV": -1.5}, "Ga 4s": {"electrons_per_atom": 1.1, "centre_eV": -6.86, "lower_mark_eV": -8.1, "upper_mark_eV": -2.0}, "Ga 4p": {"electrons_per_atom": 2.3, "centre_eV": -2.8, "lower_mark_eV": -5.2, "upper_mark_eV": -0.4}}, "states_at_the_fermi_level_per_eV_per_atom": 0.85, "mean_states_per_eV_per_atom_in_ranges_from_the_fermi_level": {"−1.5 to 0 eV": 1.13, "−0.3 to 0 eV": 0.82, "0 to 0.3 eV": 0.89, "0 to 1.5 eV": 0.71}, "shares_at_the_fermi_level_percent": {"Nb 4d": 75, "Ga 4p": 8, "Pt 5d": 8, "Ga 4s": 1, "the rest": 9}, "states_at_the_fermi_level_per_eV_per_atom_of_its_element": {"Nb 4d": 0.85, "Pt 5d": 0.53, "Ga 4s": 0.045, "Ga 4p": 0.53}}, "ground_state": {"method": "r²SCAN", "program": "our DFT code", "energy_above_hull_meV_per_atom": 118, "magnetic_order": "none"}, "notes_on_the_results": {"notes": ["Within 1.5 eV of the Fermi level the density of states, per eV and atom and averaged over about 0.1 eV, is highest (1.62) at −1.25 eV. It stays above half of that from −2.63 to −0.18 eV, which reaches beyond those 1.5 eV. Within 1.5 eV of the Fermi level it is lowest (0.50) at +0.85 eV."]}, "run_times": {"this_property": ["Our DFT code, r²SCAN single point with density of states (8 atoms, 8×8×8 k-mesh, 15×15×15 k-mesh for the density of states): 30 s on 16 vCPUs (Intel Xeon)."]}}